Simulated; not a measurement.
{"formula": "Sc2Ta4In3C3", "space_group": "C2/c", "property": "plasma frequency and Fermi velocity", "method": {"name": "r²SCAN", "program": "The DFT code and BoltzTraP2 26.3.1", "known_error": "In our tests on 28 metals, its plasma frequencies missed the measured ones by 13% in the median and were mostly too high, most of all in the magnets Fe and FeSn, at 1.7 and 2.6 times the measured."}, "notes": ["BoltzTraP2 interpolated the bands from 8906 irreducible k-points. The sums over the Fermi surface are at 300 K, without spin–orbit coupling. The plasma frequency is Drude's, unscreened. All electrons are taken to have one mean free path λ, which isn't calculated. Correlations that make electrons heavier are left out."], "structure": {"cell": {"a": 9.707, "b": 5.604, "c": 14.725, "beta": 102.8}, "sites": [["Sc", "8f", 0.048, 0.0793, 0.909], ["Ta", "8f", 0.1095, 0.4073, 0.0776], ["Ta", "8f", 0.2285, 0.4216, 0.4225], ["In", "4e", 0, 0.5585, 0.25], ["In", "8f", 0.1799, 0.0961, 0.2522], ["C", "4c", 0.25, 0.25, 0], ["C", "8f", 0.0858, 0.2571, 0.5]], "relaxed_in": "r²SCAN", "starting_structure": "a calculated one from the Open Quantum Materials Database"}, "values": {"plasma_frequency_eV": 2.41, "rms_fermi_velocity_1e5_m_per_s": 3.02, "resistivity_times_mean_free_path_1e-16_ohm_m2": 28.3, "lowest_plasma_frequency_eV": 1.8, "highest_plasma_frequency_eV": 2.67, "resistivity_times_mean_free_path_along_best_axis_1e-16_ohm_m2": 23.3, "resistivity_times_mean_free_path_along_worst_axis_1e-16_ohm_m2": 47.0}, "ground_state": {"method": "r²SCAN", "program": "dft", "energy_above_hull_meV_per_atom": 24, "magnetic_order": "none"}, "notes_on_the_results": {"notes": ["The plasma frequency is 2.67 eV at 6° from a, 2.66 along b and 1.80 at 6° from the normal to the ab plane, with a root mean square of 2.41. On their own k-mesh, these sums have 0.40 states per eV and atom at the Fermi level.", "The resistivity times λ is 23.3 × 10⁻¹⁶ Ω m² along b, 23.8 at 7° from a and 47.0 at 7° from the normal to the ab plane, with a harmonic mean of 28.3."]}, "run_times": {"this_property": ["r²SCAN single point with band energies, 21 runs (24 atoms, 120 k-points): from 21 s (bands at 61 k-points) to 6.5 min (bands at 1,113 k-points) on 16 vCPUs, summing to 56 min.", "BoltzTraP2, band interpolation and Boltzmann transport, 5 runs (24 atoms, 8 bands): from 2 s (61 irreducible k-points) to 74 s (3,096 irreducible k-points) on 4 vCPUs, summing to 88 s.", "BoltzTraP2, band interpolation and Boltzmann transport (24 atoms, 8 bands, 8,906 irreducible k-points): 3.0 min on 32 vCPUs (Intel Xeon).", "Together these used 17 vCPU-hours."]}}